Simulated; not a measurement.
{"formula": "C7H6CuMo2N4O7", "space_group": "P-1", "property": "magnetic ground state among collinear orders", "method": {"name": "r²SCAN+rVV10", "program": "dft", "known_error": "On insulators without a U in our tests, it told rightly whether a magnet has a net moment or is an antiferromagnet in 124 of 135, missed measured ordered moments by 0.4 μB on average, and gave an order to 9 of 22 that really have none. Its competing phases and elements may have used any of our builds. Put on one zero, their energies agreed within 0.13 meV per atom in nine of ten, but about one magnetic run in fifty ended in another state."}, "notes": ["The moments are spins alone, and a site's is that within a sphere whose radius is about 0.4 of its atom's shortest bond.", "A label such as O2 counts that element's sites, in the structure's order.", "r²SCAN binds monovalent Cu in oxides too weakly against divalent Cu and the metal, by about 0.1 eV for each Cu atom in our test against measurement. So it makes Cu₂O unstable against CuO and Cu, though the real one is stable.", "Without a U, the gap in r²SCAN+rVV10 of a compound with moments on an open d shell can be several times too narrow."], "caution": "Some of these results are doubtful; see the notes after them.", "values": {"magnetic_order": "antiferromagnetic", "kind_of_order_is_decided_in_this_method": true, "net_moment_μB_per_formula_unit": 0.0, "site_moments_μB": {"Cu": [0.64, -0.64], "O2": [0.06, -0.06], "N2": [0.05, -0.05], "N3": [0.06, -0.06], "N4": [0.05, -0.05]}, "list_of_orders": [{"order": "spins opposed in all of the Cu–Cu pairs at 3.58 Å, all at 3.92 Å, none at 9.42 Å and none at 10.01 Å", "energy_meV_per_magnetic_atom": -21}, {"order": "spins opposed in all of the Cu–Cu pairs at 3.58 Å, all at 3.92 Å, all at 9.42 Å and none at 10.01 Å", "energy_meV_per_magnetic_atom": -21}, {"order": "the ground state's order (spins opposed in all of the Cu–Cu pairs at 3.58 Å, all at 3.92 Å, none at 9.42 Å and all at 10.01 Å)", "energy_meV_per_magnetic_atom": -21}, {"order": "spins opposed in all of the Cu–Cu pairs at 3.58 Å, all at 3.92 Å, all at 9.42 Å and all at 10.01 Å", "energy_meV_per_magnetic_atom": -21}, {"order": "parallel spins", "energy_meV_per_magnetic_atom": 0}]}, "structure": {"cell": {"a": 5.088, "b": 9.415, "c": 12.194, "alpha": 110.54, "beta": 94.09, "gamma": 90.74}, "sites": [["Cu", "2i", 0.2483, 0.0719, 0.1193], ["Mo", "2i", 0.1728, 0.0662, 0.7229], ["Mo", "2i", 0.3713, 0.1177, 0.4395], ["C", "2i", 0.0361, 0.6557, 0.7192], ["C", "2i", 0.0667, 0.5007, 0.6646], ["C", "2i", 0.1963, 0.7355, 0.0229], ["C", "2i", 0.2744, 0.5477, 0.2335], ["C", "2i", 0.306, 0.3926, 0.182], ["C", "2i", 0.3114, 0.6096, 0.9486], ["C", "2i", 0.4958, 0.3281, 0.0991], ["O", "2i", 0.0436, 0.1605, 0.4126], ["O", "2i", 0.0543, -0.0029, 0.8297], ["O", "2i", 0.1227, 0.8777, 0.3373], ["O", "2i", 0.3148, 0.2409, 0.8062], ["O", "2i", 0.3398, 0.0447, 0.5685], ["O", "2i", 0.4883, 0.9265, 0.7078], ["O", "2i", 0.485, 0.7069, 0.4841], ["N", "2i", 0.0913, 0.5949, 0.3092], ["N", "2i", 0.1516, 0.2926, 0.2077], ["N", "2i", 0.3136, 0.8637, 0.0194], ["N", "2i", 0.4991, 0.175, 0.055], ["H", "2i", 0.0354, 0.7421, 0.077], ["H", "2i", 0.0832, 0.716, 0.3442], ["H", "2i", 0.1642, 0.738, 0.7037], ["H", "2i", 0.2137, 0.4527, 0.603], ["H", "2i", 0.2662, 0.4907, 0.9303], ["H", "2i", 0.3942, 0.6338, 0.2174]], "relaxed_in": "r²SCAN+rVV10", "starting_structure": "a measured one from the Crystallography Open Database"}, "ground_state": {"method": "r²SCAN+rVV10", "program": "dft", "energy_above_hull_meV_per_atom": 199}, "notes_on_the_results": {"notes": ["By their coarse meshes of k-points, the list's energies can be several meV off.", "Its volume ends 7% smaller than in the measured structure from which it began. The calculation leaves out thermal and zero-point expansion.", "Spins are opposed in all of the Cu–Cu pairs at 3.58 Å and in all at 3.90 Å. The spins form alternating (001) layers, 2.7 to 8.7 Å apart.", "This is the lowest state found from 17 collinear starts. The list's distances and energies, per Cu, are from rougher runs with fewer k-points, on the structure relaxed from parallel spins. With the two compared states relaxed and with the full k-points, this state lies 22 meV per Cu below parallel spins. The list leaves out further states, from −21 up."]}}